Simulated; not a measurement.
{"formula": "CdBiSb", "space_group": "P1", "property": "relaxed structure and formation energy", "method": {"name": "r²SCAN+rVV10", "program": "dft"}, "notes": ["DFT took every step of the relaxation. No distortion of lower symmetry was looked for, except any that an order of spins or orbitals brings, so the crystal may be unstable against one.", "The values with spin–orbit coupling rest on a further run, with no atom moved. All the others leave it out.", "The hull is built from a list of measured and predicted phases of these elements, in the same method. Most of those were relaxed by a learned potential and then loosely by DFT, which in a few left the potential's cell as it was.", "Without spin–orbit coupling, which lowers free atoms of Tl, Pb, Bi and Po, the cohesive energy is too high.", "The states at the Fermi level are averaged over about 0.1 eV.", "A label such as Cd1 counts that element's sites, in the structure's order.", "Our list of phases has no other structure of this formula, so none was compared."], "caution": "Some of these results are doubtful; see the notes after them.", "values": {"formation_energy_eV_per_atom": 0.056, "energy_above_hull_meV_per_atom": 110, "cohesive_energy_eV_per_atom": 2.17, "band_gap_eV": 0.0, "states_at_fermi_level_per_eV_per_atom": 0.41, "unenhanced_sommerfeld_coefficient_mJ_per_K2_per_mol_of_atoms": 0.98, "density_g_per_cm3": 8.82, "volume_Å3_per_atom": 27.82, "magnetic_order": "none", "formation_energy_with_spin_orbit_eV_per_atom": 0.059, "band_gap_with_spin_orbit_eV": 0.0, "states_at_fermi_level_with_spin_orbit_per_eV_per_atom": 0.43, "dimensions_of_bonding": 3, "is_polar": true, "nearest_neighbours_Å": {"Cd–Sb": 2.93, "Cd–Bi": 3.04, "Bi–Sb": 3.12}, "neighbours": {"Cd1": "4 Sb (3 at 2.93 to 3.00 and 1 at 3.70 Å), 3 Bi (1 at 3.09, 1 at 3.27 and 1 at 3.73 Å) and 1 Cd at 3.12 Å", "Cd2": "3 Sb (1 at 2.95, 1 at 2.97 and 1 at 3.56 Å), 3 Bi (1 at 3.04, 1 at 3.07 and 1 at 3.23 Å) and 1 Cd at 3.12 Å", "Bi1": "4 Cd (3 at 3.04 to 3.09 and 1 at 3.73 Å), 2 Sb at 3.24 and 3.26 Å and 3 Bi (1 at 3.25, 1 at 3.70 and 1 at 3.77 Å)", "Bi2": "3 Sb (1 at 3.12, 1 at 3.13 and 1 at 3.17 Å), 2 Cd at 3.23 and 3.27 Å and 3 Bi (1 at 3.25, 1 at 3.70 and 1 at 3.77 Å) [1 more Sb at 3.70 Å]", "Sb1": "4 Cd (2 at 2.97 to 3.00 and 2 at 3.56 to 3.70 Å), 3 Bi (1 at 3.12, 1 at 3.17 and 1 at 3.24 Å) and 1 Sb at 3.14 Å", "Sb2": "3 Cd (1 at 2.93, 1 at 2.95 and 1 at 2.98 Å), 2 Bi at 3.13 and 3.26 Å and 1 Sb at 3.14 Å"}, "lowest_mixture_of_other_formulas": [{"formula": "CdSb", "space_group": "Pbca", "share_of_atoms": 0.667, "formation_energy_eV_per_atom": -0.082, "structure_is_from": "the Materials Project"}, {"formula": "Bi", "share_of_atoms": 0.333}], "energy_above_that_mixture_meV_per_atom": 110, "lower_form_from_a_second_start": {"space_group": "P1", "cell": {"a": 4.532, "b": 7.417, "c": 6.449, "alpha": 71.61, "beta": 78.11, "gamma": 62.68}, "sites": [["Cd", "1a", 0, 0, 0], ["Cd", "1a", -0.0583, 0.8543, 0.6016], ["Bi", "1a", 0.3833, 0.4867, 0.9089], ["Bi", "1a", 0.9043, 0.4, 0.2924], ["Sb", "1a", 0.341, 0.2136, 0.6737], ["Sb", "1a", 0.5571, 0.8433, 0.3018]]}}, "structure": {"cell": {"a": 4.459, "b": 6.321, "c": 6.393, "alpha": 81.84, "beta": 74.68, "gamma": 74.43}, "sites": [["Cd", "1a", 0, 0, 0], ["Cd", "1a", 0.0344, 0.6888, 0.653], ["Bi", "1a", 0.5306, 0.4385, 0.9033], ["Bi", "1a", 0.9931, 0.3468, 0.3372], ["Sb", "1a", 0.5031, 0.0773, 0.6016], ["Sb", "1a", 0.4957, 0.7832, 0.2471]], "relaxed_in": "r²SCAN+rVV10", "before_relaxation": {"source": "a calculated one from the Alexandria database", "space_group": "P1", "cell": {"a": 4.555, "b": 6.401, "c": 6.455, "alpha": 81.86, "beta": 75.4, "gamma": 73.14}, "sites": [["Cd", "1a", 0, 0, 0], ["Cd", "1a", 0.0235, 0.6986, 0.6513], ["Bi", "1a", 0.5246, 0.4662, 0.9264], ["Bi", "1a", 0.9884, 0.3544, 0.3352], ["Sb", "1a", 0.4923, 0.1116, 0.6209], ["Sb", "1a", 0.4924, 0.8114, 0.2716]]}}, "notes_on_the_results": {"notes": ["Started from a learned potential's guess instead, DFT relaxes the crystal into another form, with space group P1 and 30.38 Å³ per atom, which is 6 meV per atom lower, and which the energy above the hull doesn't count.", "Neighbours in that form: Cd1 has 4 Sb (3 at 2.85 to 3.07 and 1 at 3.46 Å), 1 Cd at 3.18 Å and 3 Bi (1 at 3.36, 1 at 3.57 and 1 at 3.82 Å) [1 more Cd at 3.67 Å]. Cd2 has 3 Sb (1 at 2.89, 1 at 2.90 and 1 at 3.03 Å), 1 Bi at 2.93 Å and 1 Cd at 3.18 Å. Bi1 has 3 Cd (1 at 2.93, 1 at 3.36 and 1 at 3.57 Å), 1 Sb at 2.98 Å and 2 Bi at 3.05 and 3.48 Å. Bi2 has 2 Sb at 2.94 and 3.04 Å, 2 Bi at 3.05 and 3.48 Å and 2 Cd at 3.82 and 3.85 Å [2 more Sb at 3.60 to 3.81 Å]. Sb1 has 3 Cd (1 at 2.85, 1 at 2.89 and 1 at 3.46 Å) and 2 Bi at 2.98 and 3.04 Å. Sb2 has 4 Cd at 2.88 to 3.07 Å and 1 Bi at 2.94 Å. The shortest Sb–Sb distance is 3.87 Å.", "The other values and the later notes are of the crystal, and not of that form.", "The formation energy is relative to hcp Cd, rhombohedral Bi and rhombohedral Sb.", "No lower state came from starting with parallel spins."], "on_the_method": {"known_error": "On compounds with a large volume per atom in our tests, it missed measured formation enthalpies by 0.06 eV per atom and volumes by 1.7% on average. Its competing phases and elements may have used any of our builds. Put on one zero, their energies agreed within 0.13 meV per atom in nine of ten, but about one magnetic run in fifty ended in another state."}}, "run_times": {"relaxation_and_ground_state": ["The learned potential PET-MAD, first guess at the structure, which DFT may not use (6 atoms): 22 s on 4 vCPUs (AMD EPYC).", "r²SCAN+rVV10 single point, 2 runs (6 atoms, 60 k-points, spin-polarised): 16 to 29 s each on 4 vCPUs.", "r²SCAN+rVV10 single point, 8 runs (6 atoms): from 8 s (224 k-points, light settings) to 24 s (600 k-points) on 16 vCPUs, summing to 95 s.", "r²SCAN+rVV10 relaxation, 4 runs (6 atoms): from 12 s (96 k-points, 7 steps) to 47 s (270 k-points, 9 steps) on 16 vCPUs, summing to 1.9 min.", "r²SCAN+rVV10 single point with band energies (6 atoms, 324 k-points, bands at 724 k-points): 19 s on 16 vCPUs (AMD EPYC).", "r²SCAN+rVV10 single point with density of states (6 atoms, 126 k-points, 1,008-point k-mesh for the density of states): 27 s on 16 vCPUs (Intel Xeon).", "r²SCAN+rVV10+SOC single point with density of states (6 atoms, 126 k-points, 1,008-point k-mesh for the density of states): 56 s on 16 vCPUs (AMD EPYC).", "Together these used 88 vCPU-minutes."]}}